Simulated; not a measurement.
{"conductor": "CoSi (B20)", "boundary": "Σ7 (312) twin boundary", "disorientation_deg": 73.4, "series": ["The resistance of grain boundaries in CoSi (B20): twins by 180° on planes through [11-2]", "The resistance of the Σ7 (312) twin boundary in cubic conductors"], "method": "Landauer transmission at zero bias between two semi-infinite perfect crystals, from plane-wave PAW DFT in our DFT code, in r²SCAN, PBEsol and LDA, all on one structure. The junction's potential comes from a slab of 480 atoms, with about 25 Å or more of each crystal, k-points that span 38 Å or more, Fermi–Dirac occupations at 300 K and no search for lower electronic states. Each crystal's potential comes from a bulk run of its own. The plane waves fade out smoothly around 510 eV in r²SCAN, 390 eV in PBEsol and 510 eV in LDA. The conductance per area, G, is averaged over the electrons' energies at 300 K, with the atoms at rest, and is summed over 695 inequivalent k-points in r²SCAN, which the program refined. With G₁ and G₂ the perfect crystals' ballistic conductances, the specific resistance is 1/G − (1/G₁ + 1/G₂)/2, a formula that takes the arriving electrons' directions to be randomised. G is both spins' sum, as if they mixed freely in the crystals. 1 fΩ m² is 10⁻¹⁵ Ω m². In r²SCAN, PBEsol and LDA we left out the program's second self-consistent run, at 300 K and on refined k-points.", "structure_found_by": "The clean boundary is flat, ordered and at 0 K. 1,781 trials on interatomic potentials, ranked by the learned potential PET-MAD, proposed its forms, at the crystal's own composition. r²SCAN relaxed the best in a periodic bicrystal, whose boundaries are about 13 Å apart, and this is the lowest that ended soundly, or the simplest that ties with it. It was then set between two perfect crystals at r²SCAN's lattice, which were held at the offset of that bicrystal's grains, and r²SCAN relaxed the 21 Å between them again, in a slab with about 7 Å or more of each.", "tests": "On 15 ordered grain boundaries in 11 conductors, 25 Å of each crystal in the slab changed the resistance by at most 0.5%. Relaxing a region about 10 Å thicker around each of those boundaries changed its resistance by at most 2%. As a second code, SIESTA with TBtrans repeated 200 of our smaller ordered boundaries in PBEsol, on the same structures and by the same formula. Of those, 95 had a guest, and 183 were drawn at random. It gave no result on 2 more. Our DFT code's whole resistance differed from SIESTA's by a median 1.3%, and by at most 20%.", "lab_check": "We found no usable measurement of the resistance of a boundary or fault in such a compound. On elemental metals' clean boundaries this method missed its lab check, as in earlier studies, since real polycrystals resisted up to several times as much.", "doubts": ["Some of these results are doubtful; see the notes after them."], "results": {"r²SCAN": {"specific_resistance_fOhm_m2": 59.2, "conductance_per_fOhm_m2": 0.01346, "perfect_crystal's_ballistic_conductance_per_fOhm_m2": 0.0664, "percent_of_channels_reflected": 79.7, "specific_resistance_by_spin_fOhm_m2": {"up": 68.7, "down": 253}, "program's_estimate_of_the_k_sum's_error_in_the_conductance_percent": 1.0}, "PBEsol": {"specific_resistance_fOhm_m2": 32.3, "conductance_per_fOhm_m2": 0.02201, "perfect_crystal's_ballistic_conductance_per_fOhm_m2": 0.0759, "percent_of_channels_reflected": 71.0, "specific_resistance_by_spin_fOhm_m2": {"up": 63.2, "down": 63.2}, "program's_estimate_of_the_k_sum's_error_in_the_conductance_percent": 1.0}, "LDA": {"specific_resistance_fOhm_m2": 31.1, "conductance_per_fOhm_m2": 0.02284, "perfect_crystal's_ballistic_conductance_per_fOhm_m2": 0.079, "percent_of_channels_reflected": 71.1, "specific_resistance_by_spin_fOhm_m2": {"up": 61.4, "down": 61.4}, "program's_estimate_of_the_k_sum's_error_in_the_conductance_percent": 1.0}}, "range_across_methods_as_percent_of_their_mean": 68.8, "resistivity_that_one_such_boundary_across_a_line_every_10_nm_would_add_uOhm_cm": {"r²SCAN": 592, "PBEsol": 323, "LDA": 311}, "copper_calculated_likewise": {"boundary": "Σ5 (210)[001] symmetric tilt boundary", "specific_resistance_fOhm_m2": {"r²SCAN": 0.142, "PBEsol": 0.14, "LAK": 0.146}, "this_boundary's_over_that": {"r²SCAN": 420, "PBEsol": 230}}, "the_boundary": {"about": "In r²SCAN, for the clean boundary in the periodic bicrystal. A bond joins unlike atoms within 2.99 Å. An atom is disturbed if its neighbours lie, as a root mean square, over a tenth of the shortest bond from their places in either grain.", "lattice_constants_A": [4.382, 4.382, 4.382], "energy_J_m2": 1.259, "excess_volume_A3_per_A2": 0.17, "repeat's_area_A2": 71.9, "the_boundary's_plane_is": "no mirror or glide plane", "disturbed_atoms_per_nm2": 36.2, "net_bonds_missing_per_nm2": 8.3, "shortest_distances_A": {"bicrystal": {"Co–Co": 2.46, "Co–Si": 2.15, "Si–Si": 2.3}, "bulk": {"Co–Co": 2.7, "Co–Si": 2.29, "Si–Si": 2.71}}}, "its_electrons": {"method": "r²SCAN", "percent_reflected_at_0.15_eV_below_the_Fermi_level_at_it_and_0.15_eV_above": [81, 75, 59], "least_and_most_Bader_charge_e": {"between_the_crystals": {"Si": [0.38, 0.61], "Co": [-0.68, -0.18]}, "in_the_lower_crystal": {"Co": -0.53, "Si": 0.53}}, "least_and_most_moment_muB": {"Si": [-0.05, 0.01], "Co": [-0.43, 0.83]}}, "structure": {"repeat_in_the_plane_A": [[7.1564, 6.6942, 0.0], [-3.5782, 6.6942, 0.0]], "lower_crystal": {"fills_the_heights_below_A": 2.41, "vectors_A": [[3.5782, -6.6942, 0.0], [7.1564, 6.6942, 0.0], [1.7891, 3.8253, 1.1712]], "atoms_A": [["Co", -0.983, 4.628, 2.836], ["Co", -1.131, 7.418, 5.57], ["Co", 0.433, 5.384, 6.4], ["Co", -2.251, 5.147, 6.497], ["Si", -0.983, 6.63, 7.741], ["Si", -0.758, 3.881, 5.107], ["Si", -2.437, 5.853, 4.302], ["Si", 0.247, 6.213, 4.155]]}, "atoms_between_A": [["Si", 2.819, 2.924, 2.766], ["Co", -0.982, 4.628, 2.837], ["Co", -1.355, 7.296, 2.885], ["Co", 6.695, 7.06, 2.983], ["Si", 5.615, 9.082, 2.985], ["Si", 2.597, 11.412, 3.058], ["Si", 2.932, 8.723, 3.131], ["Co", 2.448, 6.462, 3.225], ["Si", 4.61, 6.751, 3.936], ["Co", 0.807, 8.453, 4.005], ["Co", 4.013, 4.428, 4.057], ["Co", 1.328, 4.189, 4.153], ["Si", 0.246, 6.213, 4.156], ["Si", 0.806, 1.848, 4.228], ["Si", -2.435, 5.854, 4.305], ["Co", 4.237, 10.289, 4.398], ["Si", -0.758, 3.883, 5.109], ["Co", 2.597, 12.28, 5.181], ["Co", 5.801, 8.256, 5.228], ["Co", 3.119, 8.018, 5.323], ["Si", 2.038, 10.04, 5.325], ["Si", 2.595, 5.672, 5.393], ["Si", 2.929, 2.983, 5.471], ["Co", -1.132, 7.418, 5.576], ["Si", 1.03, 7.704, 6.272], ["Co", 0.805, 2.714, 6.351], ["Co", 0.43, 5.386, 6.399], ["Si", 0.248, 0.477, 6.502], ["Co", -2.252, 5.152, 6.506], ["Si", 4.386, 9.507, 6.57], ["Si", 4.724, 6.809, 6.639], ["Co", 4.238, 4.546, 6.742], ["Si", 2.825, 11.537, 7.455], ["Co", 2.599, 6.54, 7.506], ["Co", 2.225, 9.21, 7.563], ["Si", 2.031, 4.292, 7.655], ["Co", -0.467, 8.961, 7.672], ["Si", -0.991, 6.633, 7.758], ["Si", -0.651, 3.945, 7.822], ["Co", 6.031, 8.383, 7.907], ["Si", 1.033, 1.964, 8.639], ["Co", 4.388, 10.375, 8.707], ["Co", -3.141, 6.352, 8.779], ["Si", 3.828, 8.135, 8.811], ["Co", 4.927, 6.113, 8.833], ["Si", 0.805, 10.439, 8.906], ["Si", 1.123, 7.772, 8.968], ["Co", 0.644, 5.507, 9.067], ["Si", 2.816, 5.778, 9.728], ["Co", 2.223, 3.435, 9.891], ["Co", -1.0, 7.493, 9.912], ["Co", -0.478, 3.233, 10.038], ["Si", -1.536, 5.26, 10.061], ["Si", 6.201, 7.647, 10.072], ["Si", 2.951, 11.563, 10.154], ["Co", 2.463, 9.331, 10.258], ["Co", 4.369, 4.635, 10.974], ["Co", 3.997, 7.327, 10.998], ["Si", 4.622, 9.631, 11.011], ["Co", 1.271, 7.032, 11.123], ["Si", 0.791, 4.692, 11.206], ["Si", 0.296, 9.096, 11.244], ["Si", 1.148, 2.025, 11.462], ["Co", -2.89, 6.434, 11.513], ["Si", 5.634, 6.274, 12.066], ["Co", 6.167, 8.416, 12.281], ["Si", 2.815, 5.817, 12.312], ["Si", -0.665, 6.704, 12.354], ["Co", -1.304, 4.446, 12.383], ["Si", 2.599, 8.523, 12.394], ["Co", 3.104, 10.889, 12.456], ["Co", 2.453, 3.602, 12.493], ["Si", 0.815, 4.673, 13.604], ["Co", 1.03, 9.624, 13.606], ["Co", 4.103, 7.194, 13.68], ["Co", 1.413, 7.017, 13.702], ["Si", 4.625, 9.586, 13.708], ["Co", 1.235, 1.232, 13.722], ["Si", -2.833, 5.616, 13.727], ["Si", 4.927, 5.035, 13.866], ["Si", 6.183, 7.694, 14.592], ["Co", -0.785, 5.926, 14.654], ["Co", -0.453, 3.25, 14.771], ["Si", -0.265, 8.165, 14.779], ["Co", 2.276, 3.48, 14.947], ["Si", 2.746, 5.775, 15.017], ["Si", 2.461, 8.486, 15.045], ["Co", 2.95, 10.731, 15.107], ["Co", 4.558, 8.751, 15.888], ["Si", 0.777, 10.427, 15.892], ["Co", -3.1, 6.351, 15.895], ["Co", 4.96, 6.105, 15.927], ["Si", -2.04, 4.306, 16.015], ["Si", 0.984, 1.969, 16.06], ["Si", 0.641, 4.656, 16.217], ["Co", 1.102, 6.926, 16.282], ["Si", -1.042, 6.653, 16.965], ["Co", 2.781, 4.924, 17.112], ["Co", -0.446, 8.952, 17.128], ["Si", 3.341, 7.169, 17.216], ["Co", 2.26, 9.193, 17.225], ["Si", 2.794, 11.556, 17.263], ["Si", 6.015, 7.546, 17.339], ["Co", -0.663, 3.106, 17.444], ["Si", 4.342, 9.511, 18.16], ["Co", 0.966, 1.107, 18.203], ["Co", -2.223, 5.147, 18.246], ["Co", 0.457, 5.376, 18.384], ["Si", 1.53, 3.341, 18.386], ["Si", 0.98, 7.711, 18.457], ["Si", 0.652, 10.397, 18.549], ["Co", 4.722, 5.972, 18.621], ["Si", 2.552, 5.681, 19.345], ["Co", 2.779, 10.678, 19.392], ["Co", 3.148, 8.003, 19.455], ["Si", 3.334, 12.918, 19.541], ["Co", 5.83, 8.245, 19.544], ["Si", -0.812, 3.895, 19.619], ["Si", -1.147, 6.58, 19.689], ["Co", -0.661, 8.834, 19.796], ["Si", 0.756, 1.857, 20.498], ["Co", 0.983, 6.847, 20.575], ["Co", 1.353, 4.175, 20.625], ["Co", 4.043, 4.416, 20.729], ["Si", 1.545, 9.087, 20.724], ["Si", 4.566, 6.758, 20.791], ["Si", 4.226, 9.449, 20.867], ["Co", -2.448, 5.018, 20.956], ["Si", 2.55, 11.421, 21.672], ["Co", -0.808, 3.024, 21.742], ["Co", 6.725, 7.047, 21.792], ["Co", -1.329, 7.284, 21.887], ["Si", -0.248, 5.263, 21.89], ["Si", 2.771, 2.932, 21.965], ["Si", 2.437, 5.622, 22.04], ["Co", 2.922, 7.883, 22.136], ["Si", 0.758, 7.594, 22.842], ["Co", 4.562, 5.892, 22.916], ["Co", 1.357, 9.916, 22.967], ["Co", 4.041, 10.155, 23.064], ["Si", 5.122, 8.131, 23.06], ["Si", -2.594, 5.803, 23.133], ["Si", 0.648, 1.798, 23.207], ["Co", 1.13, 4.057, 23.307]], "upper_crystal": {"fills_the_heights_above_A": 23.66, "vectors_A": [[-3.5782, 6.6942, 0.0], [-7.1564, -6.6942, 0.0], [-1.7891, -3.8253, 1.1712]], "atoms_A": [["Co", 4.561, 8.761, 15.887], ["Co", 4.709, 5.971, 18.621], ["Co", 3.145, 8.004, 19.451], ["Co", 5.829, 8.241, 19.548], ["Si", 4.561, 6.758, 20.792], ["Si", 4.336, 9.507, 18.158], ["Si", 6.015, 7.536, 17.353], ["Si", 3.332, 7.175, 17.206]]}}, "notes_on_the_results": {"doubts": ["In r²SCAN, PBEsol and LDA: a crystal has few channels. ", "In r²SCAN: the program warned of cutoff below recommended.", "In PBEsol and LDA: the program warned of lost moment."]}, "run_times": ["r²SCAN relaxation between two leads, in our DFT code (240 atoms): 74 s on one H100.", "transmission in our DFT code, with no result as it ran out of memory, 6 runs: 213 to 400 s each on one H100.", "r²SCAN transmission in our DFT code, in which at least one calculation stopped for want of memory, 2 runs: 3 to 6 s each on 32 vCPUs (AMD EPYC, Intel Xeon).", "PBEsol transmission in our DFT code, in which at least one calculation stopped for want of memory, 2 runs: 440 to 1,483 s each on 32 vCPUs (AMD EPYC, Intel Xeon).", "LDA transmission in our DFT code, in which at least one calculation stopped for want of memory, 2 runs: 5 to 6 s each on 32 vCPUs (Intel Xeon).", "r²SCAN transmission in our DFT code (480 atoms): 2,700 s on one H100.", "PBEsol transmission in our DFT code (480 atoms): 1,939 s on one H100.", "LDA transmission in our DFT code (480 atoms): 2,715 s on one H100."]}